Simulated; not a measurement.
{"formula": "C12H8CuN4O2", "space_group": "P-1", "property": "relaxed structure and formation energy", "method": {"name": "r²SCAN+rVV10", "program": "dft", "known_error": "On molecular and organic crystals with hydrogen in our tests, none with a Hubbard U, it put 14 formation energies 0.1 eV per atom below their measured enthalpies, and made volumes 5% too small, on average. Its competing phases and elements may have used any of our builds. Put on one zero, their energies agreed within 0.13 meV per atom in nine of ten, but about one magnetic run in fifty ended in another state."}, "notes": ["The hull is built from a list of measured and predicted phases of these elements, in the same method. Most of those were relaxed by a learned potential and then loosely by DFT, which in a few left the potential's cell as it was.", "In our tests the cohesive energies of 22 transition metals missed by 0.4 eV per atom on average, and a compound carries its elements' errors in proportion.", "The formation energy leaves out zero-point energy, which matters with so much hydrogen.", "The cohesive energy is relative to free atoms, and not to free molecules.", "An organic compound can lie far above the hull and still keep, since its bonds change only over high barriers.", "The groups are judged by their atoms' distances, and leave out bonds to metals.", "A label such as C1 counts that element's sites, in the structure's order.", "The formation energy is relative to fcc Cu, graphite, O₂ molecules, N₂ molecules and H₂ molecules.", "Our list of phases has no other structure of this formula, so none was compared.", "Without a U, the gap in r²SCAN+rVV10 of a compound with moments on an open d shell can be several times too narrow.", "r²SCAN+rVV10 can choose the wrong magnetic order, or give one to a crystal that really has none."], "caution": "Some of these results are doubtful; see the notes after them.", "structure": {"cell": {"a": 6.49, "b": 9.824, "c": 10.204, "alpha": 116.19, "beta": 98.35, "gamma": 103.57}, "sites": [["Cu", "2i", 0.2258, 0.1595, 0.0628], ["C", "2i", 0.2031, 0.1467, 0.4738], ["C", "2i", 0.2126, 0.1059, 0.3267], ["C", "2i", 0.2049, 0.3004, 0.5696], ["C", "2i", 0.2253, 0.3597, 0.3677], ["C", "2i", 0.2159, 0.4089, 0.5163], ["C", "2i", 0.24, 0.4631, 0.2985], ["C", "2i", 0.2553, 0.6237, 0.3757], ["C", "2i", 0.2573, 0.4744, 0.0781], ["C", "2i", 0.2634, 0.8328, 0.9165], ["C", "2i", 0.2711, 0.7105, 0.299], ["C", "2i", 0.271, 0.635, 0.1475], ["C", "2i", 0.3034, 0.0519, 0.7676], ["O", "2i", 0.3107, 0.7211, 0.8333], ["O", "2i", 0.3484, 0.9628, 0.6595], ["N", "2i", 0.209, 0.9384, 1.0022], ["N", "2i", 0.2238, 0.2099, 0.2754], ["N", "2i", 0.2424, 0.391, 0.1518], ["N", "2i", 0.2565, 0.1453, 0.8717], ["H", "2i", 0.1986, 0.0598, 0.5123], ["H", "2i", 0.2003, 0.3366, 0.6858], ["H", "2i", 0.2117, -0.0115, 0.2458], ["H", "2i", 0.2199, 0.5298, 0.5904], ["H", "2i", 0.2592, 0.408, 0.961], ["H", "2i", 0.2597, 0.6827, 0.4946], ["H", "2i", 0.2884, 0.8368, 0.3591], ["H", "2i", 0.2845, 0.6984, 0.0835]], "relaxed_in": "r²SCAN+rVV10", "before_relaxation": {"source": "a measured one from the Crystallography Open Database", "space_group": "P-1", "cell": {"a": 6.62, "b": 9.99, "c": 10.4, "alpha": 118.4, "beta": 95.3, "gamma": 102.8}, "sites": [["Cu", "2i", 0.2216, 0.1536, 0.0546], ["C", "2i", 0.2212, 0.1816, 0.4735], ["C", "2i", 0.2217, 0.1274, 0.326], ["C", "2i", 0.2253, 0.3341, 0.5643], ["C", "2i", 0.2283, 0.3712, 0.3577], ["C", "2i", 0.229, 0.4313, 0.5064], ["C", "2i", 0.2372, 0.4638, 0.2827], ["C", "2i", 0.2506, 0.6233, 0.3556], ["C", "2i", 0.2536, 0.4577, 0.0616], ["C", "2i", 0.2627, 0.8336, 0.9214], ["C", "2i", 0.2675, 0.6991, 0.2764], ["C", "2i", 0.2694, 0.6172, 0.1303], ["C", "2i", 0.2941, 0.0443, 0.7517], ["O", "2i", 0.3234, 0.7253, 0.8422], ["O", "2i", 0.3352, 0.9658, 0.6358], ["N", "2i", 0.1966, 0.934, 0.9968], ["N", "2i", 0.2246, 0.2195, 0.2674], ["N", "2i", 0.2396, 0.3822, 0.1376], ["N", "2i", 0.2547, 0.1251, 0.8638], ["H", "2i", 0.2148, 0.1115, 0.4978], ["H", "2i", 0.2146, 0.3657, 0.6514], ["H", "2i", 0.2179, 0.0321, 0.2626], ["H", "2i", 0.2235, 0.528, 0.5654], ["H", "2i", 0.2408, 0.3907, 0.9537], ["H", "2i", 0.2483, 0.6682, 0.4526], ["H", "2i", 0.2622, 0.8079, 0.3161], ["H", "2i", 0.2756, 0.6551, 0.0854]]}}, "values": {"formation_energy_eV_per_atom": -0.11, "energy_above_hull_meV_per_atom": 230, "cohesive_energy_eV_per_atom": 5.3, "band_gap_eV": 1.63, "gap_is_direct": false, "least_direct_gap_eV": 1.96, "density_g_per_cm3": 1.85, "volume_Å3_per_atom": 10.07, "magnetic_order": "ferromagnetic", "kind_of_order_is_decided_in_this_method": false, "net_moment_μB_per_formula_unit": 1.0, "covalent_groups_of_non_metals_per_formula_unit": {"C10H8N2": 1, "CNO": 2}, "dimensions_of_bonding": 0, "is_polar": false, "nearest_neighbours_Å": {"C–H": 1.08, "C–N": 1.19, "C–O": 1.2, "Cu–N": 1.94}, "neighbours": {"Cu": "5 N (4 at 1.94 to 2.01 and 1 at 2.64 Å) and 1 O at 2.81 Å", "C1, C3, C5, C7, C10 and C11": "1 H at 1.08 Å and 2 C at 1.39 Å (C–C–C 119°)", "C2 and C8": "1 H at 1.08 Å, 1 N at 1.33 Å and 1 C at 1.39 Å (N–C–C 122°)", "C4 and C6": "1 N at 1.35 Å and 2 C at 1.39 to 1.46 Å", "C9 and C12": "1 N at 1.19 to 1.20 Å and 1 O at 1.20 Å (N–C–O 176 to 177°)", "O1": "1 C at 1.20 Å and 1 Cu at 2.81 Å (C–O–Cu 102°)", "O2": "1 C at 1.20 Å", "N1": "1 C at 1.19 Å and 2 Cu at 1.95 and 2.64 Å", "N2 and N3": "2 C at 1.33 to 1.35 Å (120° apart) and 1 Cu at 2.00 to 2.01 Å", "N4": "1 C at 1.20 Å and 1 Cu at 1.94 Å (C–N–Cu 133°)", "H1, H2, H3, H4, H5, H6, H7 and H8": "1 C at 1.08 Å"}, "shortest_distances_of_other_pairs_Å": {"Cu–C": 2.86, "Cu–Cu": 3.33}, "lowest_mixture_of_other_formulas": [{"formula": "NH4CH2O2N", "space_group": "Ibam", "share_of_atoms": 0.407, "formation_energy_eV_per_atom": -0.731, "structure_is_from": "the Materials Project"}, {"formula": "C", "share_of_atoms": 0.37}, {"formula": "C3H6N6", "space_group": "P2_1/c", "share_of_atoms": 0.185, "formation_energy_eV_per_atom": -0.23}, {"formula": "Cu", "share_of_atoms": 0.037}], "energy_above_that_mixture_meV_per_atom": 230}, "measured": ["The calculation began from the structure of COD 2001598 (Acta Crystallographica C, 1993, doi:10.1107/S0108270192012903)."], "notes_on_the_results": {"notes": ["DFT reaches this structure both by itself and after a learned potential has taken the relaxation's first steps. No distortion of lower symmetry was looked for, except any that an order of spins or orbitals brings, so the crystal may be unstable against one.", "The lowest orders that were compared lie within 1 meV per magnetic atom of each other, so in this method the crystal would order only below about 10 K, if at all, unless other pairs of spins couple more strongly.", "Its volume ends 5% smaller than in the measured structure from which it began. The calculation leaves out thermal and zero-point expansion.", "Through its 1 O and 5 N, Cu shares an edge with 1 Cu. That count leaves out C.", "The strongest bonds, judged by their lengths, form separate CuC₁₂O₂N₄H₈ groups, and the shortest contact between those is O–H at 2.23 Å. Between atoms other than H it is Cu–N at 2.64 Å.", "The magnetic order is undecided, since the lowest states are too close to rank with confidence.", "The gap depends on the order: in r²SCAN+rVV10 and on the same k-points, another state, with opposed spins and no net moment, has a gap that is 0.06 eV wider.", "The band gap runs from the top of the valence bands at the zone-boundary point k = (0.5, −0.5, 0.5) in the majority spin to the bottom of the conduction bands at the zone-boundary point k = (0.5, 0, −0.5) in the other. The least direct gap within one spin lies at the zone-boundary point k = (0, 0, 0.5). Here k is in the reciprocal axes of the conventional cell."]}, "run_times": {"relaxation_and_ground_state": ["The learned potential PET-MAD, first guess at the structure, which DFT may not use (54 atoms): 55 s on 4 vCPUs (AMD EPYC).", "r²SCAN+rVV10 single point, 23 runs: from 6 s (54 atoms, 12 k-points, light settings) to 22 s (54 atoms, 24 k-points, spin-polarised) on 16 vCPUs, summing to 5.0 min.", "r²SCAN+rVV10 relaxation, 5 runs (54 atoms, spin-polarised): from 19 s (24 k-points, 2 steps) to 1.9 min (96 k-points, 2 steps) on 16 vCPUs (AMD EPYC), summing to 4.9 min.", "r²SCAN+rVV10 single point with band energies, 2 runs (54 atoms, 96 k-points, spin-polarised): 62 s (bands at 44 k-points) and 74 s (bands at 55 k-points) on 16 vCPUs (AMD EPYC).", "Together these used 3.3 vCPU-hours."]}}